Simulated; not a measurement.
{"formula": "Li4IBrCl2", "space_group": "Pmn2_1", "property": "spin–orbit splittings at the band edges", "method": {"name": "r²SCAN with spin–orbit coupling", "program": "dft", "known_error": "In our tests on 11 semiconductors with no atom heavier than tellurium, r²SCAN's split-off energies were typically 5% under the measured ones (in Carrier and Wei, arXiv:cond-mat/0403409), while its gaps are usually too narrow, and its spin splittings have had only one test against measurement (Sakano et al., arXiv:1205.3005)."}, "notes": ["The bands, and so the gap, were made self-consistent with spin–orbit coupling, with no atom moved.", "The remaining notes are on the crystal's structure and ground state.", "The gap of a halide in r²SCAN+rVV10 is typically 25 to 35% too narrow, by our tests.", "With spin–orbit coupling a gap in r²SCAN+rVV10 is usually too narrow, so it needn't be nearer the real one than the gap without."], "values": {"r²SCAN_gap_without_the_coupling_eV": 5.41, "r²SCAN_gap_with_the_coupling_eV": 5.28, "valence_top_at": "Γ", "conduction_bottom_at": "Γ", "valence_spin_splitting_meV": 0, "valence_spin_splitting_coefficient_α_eV_Å": "under 0.05", "conduction_spin_splitting_meV": 0, "conduction_spin_splitting_coefficient_α_eV_Å": "under 0.05"}, "structure": {"cell": {"a": 8.243, "b": 7.074, "c": 6.549}, "sites": [["Li", "2a", 0, 0.1694, 0], ["Li", "2a", 0, 0.7967, 0.4567], ["Li", "4b", 0.2368, 0.6405, 0.9274], ["I", "2a", 0, 0.1696, 0.5725], ["Br", "2a", 0, 0.8148, 0.0714], ["Cl", "4b", 0.2492, 0.3353, 0.0693]], "relaxed_in": "r²SCAN+rVV10", "starting_structure": "a calculated one from the Alexandria database"}, "ground_state": {"method": "r²SCAN+rVV10", "program": "dft", "energy_above_hull_meV_per_atom": 24, "magnetic_order": "none"}, "notes_on_the_results": {"notes": ["Without the coupling, neither edge is a threefold level that lies clear of the other bands, so no split-off energy is given.", "Spins at the valence edge: the band's two branches lie within 1 meV of each other. Near Γ they have no splitting that is linear in k, or one with a coefficient under 0.05 eV Å. The fit gives about 0.016, which is too small to be resolved here.", "Spins at the conduction edge: the band's two branches lie within 1 meV of each other. Near Γ they have no splitting that is linear in k, or one with a coefficient under 0.05 eV Å. The fit gives about 0.007, which is too small to be resolved here."]}, "run_times": {"this_property": ["r²SCAN single point, 2 runs (16 atoms): 15 s (36 k-points) and 31 s (96 k-points) on 4 vCPUs (Intel Xeon).", "r²SCAN single point with band energies (16 atoms, 36 k-points, bands at 66 k-points): 14 s on 16 vCPUs (Intel Xeon).", "r²SCAN single point with band energies (16 atoms, 36 k-points, bands at 15 k-points): 20 s on 4 vCPUs (Intel Xeon).", "r²SCAN+SOC single point with band energies (16 atoms, 36 k-points, with a search for the band edges over many further k-points): 56 s on 16 vCPUs (Intel Xeon).", "Together these used 23 vCPU-minutes."]}}